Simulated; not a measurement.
{"formula": "Mn2HfF8", "space_group": "C2/m", "property": "band gap and magnetic moments under pressure", "method": {"name": "r²SCAN+U (U = 1.7 eV on Mn), from cells of slightly less and more volume with the shape and atoms relaxed, at 0 K", "program": "dft", "known_error": "In our tests of r²SCAN on nine mostly stiff crystals without moments, the gap's dE/d ln V was on average 1.0 eV from the measured one and its dE/dP 7 meV per GPa, though a soft crystal's error per GPa can be many times that, and those tests say nothing of a magnet's slopes."}, "notes": ["The slopes leave out spin–orbit coupling, which can change them.", "The remaining notes are on the crystal's structure and ground state.", "In our tests on five chlorides and bromides, the gap in r²SCAN with a U was up to 1.5 eV too narrow. We have tested no fluoride, whose gap may be several eV too narrow.", "r²SCAN+U can choose the wrong magnetic order, or give one to a crystal that really has none."], "structure": {"cell": {"a": 9.346, "b": 7.128, "c": 4.425, "beta": 102}, "sites": [["Mn", "4i", 0.3639, 0, 0.6828], ["Hf", "2a", 0, 0, 0], ["F", "4i", 0.1466, 0, 0.7327], ["F", "4i", 0.406, 0, 0.2218], ["F", "8j", 0.1205, 0.2043, 0.2432]], "relaxed_in": "r²SCAN+U (U = 1.7 eV on Mn)", "starting_structure": "a calculated one from the Alexandria database"}, "values": {"gap_slope_with_pressure_meV_per_GPa": null, "gap_slope_with_log_volume_eV": null, "least_direct_gap_slope_with_log_volume_eV": null, "log_moment_slope_with_log_volume": null, "hydrostatic_bulk_modulus_GPa": null}, "ground_state": {"method": "r²SCAN+U", "program": "dft", "energy_above_hull_meV_per_atom": 45, "band_gap_eV": 4.66, "band_gap_with_spin_orbit_eV": 4.66, "magnetic_order": "antiferromagnetic"}, "notes_on_the_results": {"notes": ["Under pressure the stress doesn't follow the strain smoothly, as happens near a transition, so the numbers that follow may be far off, and don't count as results. With 2% less and more volume (steps of 0.02 in ln V), and the shape and atoms relaxed, in the same magnetic order, the pressure changes by +0.84 and −0.36 GPa, which is a bulk modulus of 30.1 GPa. Each 1% of volume changes a by 0.53%, b by 0.16% and c by 0.00%, and the angles too. The r²SCAN+U gap changes by +59 meV when squeezed and by −54 meV when stretched, so dE/d ln V is −2.84 eV and dE/dP is 94.4 meV per GPa. The least direct gap changes by +57 meV when squeezed and by −55 meV when stretched, so its dE/d ln V is −2.80 eV and its dE/dP is 93.1 meV per GPa. The integral of the spin density's size, which is 0.90 μB per atom, changes by −0.03% when squeezed and by 0.00% when stretched, so d ln m/d ln V is 0.01."]}, "run_times": {"this_property": ["r²SCAN+U relaxation in a fixed cell, 7 runs (22 atoms, 144 k-points, spin-polarised): from 29 s (2 steps) to 67 s (4 steps) on 16 vCPUs (AMD EPYC), summing to 6.3 min.", "r²SCAN+U single point with band energies, 3 runs (22 atoms, 144 k-points, spin-polarised): from 25 s (bands at 36 k-points) to 33 s (bands at 44 k-points) on 16 vCPUs (AMD EPYC), summing to 84 s.", "Together these used 2.0 vCPU-hours."]}}